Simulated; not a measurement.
{"formula": "SrZnMnSe3", "space_group": "Cmcm", "property": "effective masses", "method": {"name": "r²SCAN without spin–orbit coupling or phonons, as the bare bands' conductivity masses, averaged over each edge's carriers at 300 K", "program": "The DFT code and BoltzTraP2 26.3.1", "known_error": "We have no test on magnets, whose masses depend strongly on the functional."}, "notes": ["A carrier's mass is the harmonic mean over directions.", "The distance to the next band is the least at one k-point, among the states within 0.1 eV of the edge.", "The moments are held in their order, which a real crystal may have lost at 300 K. Another order, even of nearly the same energy, can halve or double a heavy mass.", "The remaining notes are on the crystal's structure and ground state.", "r²SCAN can choose the wrong magnetic order, or give one to a crystal that really has none."], "caution": "The crystal's structure or ground state is in some doubt; see the notes after the results.", "structure": {"cell": {"a": 4.03, "b": 13.583, "c": 10.406}, "sites": [["Sr", "4c", 0, 0.2429, 0.25], ["Zn", "4c", 0, 0.5263, 0.25], ["Mn", "4a", 0, 0, 0], ["Se", "4c", 0, 0.9203, 0.25], ["Se", "8f", 0, 0.3688, 0.5616]], "relaxed_in": "r²SCAN", "starting_structure": "a calculated one from the Open Quantum Materials Database"}, "values": {"electron_mass_mₑ": 0.76, "electron_masses_by_direction_mₑ": {"along a": 0.34, "along b": 1.6, "along c": 2.8}, "electron_density_of_states_mass_mₑ": 1.0, "effective_density_of_conduction_states_at_300_K_per_cm3": 2.7e+19, "distance_to_the_next_conduction_band_of_its_spin_eV": 0.05, "hole_mass_mₑ": 0.93, "hole_masses_by_direction_mₑ": {"along a": 0.34, "along b": 5.7, "along c": 8.1}, "hole_density_of_states_mass_mₑ": 2.1, "effective_density_of_valence_states_at_300_K_per_cm3": 7.4e+19, "distance_to_the_next_valence_band_of_its_spin_eV": 0.0}, "ground_state": {"method": "r²SCAN", "program": "dft", "energy_above_hull_meV_per_atom": 86, "magnetic_order": "antiferromagnetic"}, "notes_on_the_results": {"notes": ["The magnetic cell is twice as large as the crystal's primitive cell. That folds the bands, so the next band can be the same one, brought from another wavevector.", "The remaining notes are on the crystal's structure and ground state.", "Without a U, the gap in r²SCAN of a compound with moments on an open d shell can be several times too narrow."]}, "run_times": {"this_property": ["r²SCAN single point with band energies, 6 runs (24 atoms, 72 k-points, spin-polarised): from 31 s (bands at 28 k-points) to 4.4 min (bands at 320 k-points) on 16 vCPUs (AMD EPYC), summing to 15 min.", "BoltzTraP2, band interpolation and Boltzmann transport (24 atoms, 16 bands, 510 irreducible k-points): 9 s on 4 vCPUs (AMD EPYC).", "Together these used 4.0 vCPU-hours."]}}